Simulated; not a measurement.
{"film": "amorphous InGaZnO₄ (cooled at 270 K/ps)", "atoms_in_a_cell": {"In": 24, "Ga": 24, "Zn": 24, "O": 96}, "method": "Plane-wave PAW calculations in our DFT code, on periodic amorphous cells of about 72 metal atoms, which a learned potential quenched and r²SCAN relaxed. The other methods are single points there, and the nuclei are at rest. DD-PBE0 has 1/ε∞ of exact exchange, and HISS is a double range-separated hybrid. DD-RSH-CAM has Thomas and Fermi's range here, counting the d shells, which isn't fitted to ε(q) as the published method's is. In the gaps that share is 0.279 and that range 1.28 Å⁻¹, while for ε∞ DD-PBE0's share is 1.11 over r²SCAN's ε∞ of the cell. The structures are from the one k-point (¼, ¼, ¼), and the levels and masses from a 2×2×2 mesh that includes Γ. Permittivities are by perturbation theory, with the field on a shifted 2×2×2 mesh. The middle of the smooth cutoff is at 540 eV, or 510 in the hybrids and 570 in TASK, and the ageing's trials were at 330.", "film's_making": "The film is modelled by 8 cubic, periodic and stoichiometric cells of 168 atoms, with no surface and no hydrogen of their own. A learned potential cooled each from a melt, at 270 K/ps from 1,900 to 700 K, at no pressure. r²SCAN relaxed the cells to zero pressure, though a cube keeps a shear stress of about 1 GPa, and aged them: it put a vacancy (neutral, and +2) or a proton at each O, or a hydride beside each metal atom, relaxed, undid that and relaxed again, and kept any form that was over 0.04 eV lower with no O–O or metal–metal bond. A wider search can still find lower ones. A sputtered or ALD film isn't made so, and its structure may differ.", "definitions": "The gap is from the highest filled level to the lowest empty one. The former is a localised tail state, so it isn't a Tauc gap. An edge's zero is the electrostatic potential within 0.5 Å of the O nuclei, less the free atom's, as a mean. It depends on the PAW datasets, so only changes between films in one method mean anything. Those aren't band offsets, since the zero moves with O's neighbours, as a core level does. The mass is the mean of three at the conduction band's minimum, with no carriers. The ions' part is harmonic and at fixed strain, and one soft mode can raise it greatly, so a film's is its cells' median. A metal atom is bonded to each O within 2.65 Å for In, 2.4 for Ga and 2.5 for Zn. The number of atoms that a state is spread over is the inverse of the sum of their shares' squares. Bragg strength is the mean of the three largest |⟨exp(ik·r)⟩|², and crystal-like atoms are counted by Steinhardt's q₆, each for the more ordered of the cations and the anions. A cell that passed 0.35 or 25% was dropped.", "known_errors": "In one cell of InGaZnO₄, Γ alone gave gaps within 0.05 eV (1.1%) of this mesh's in r²SCAN, TASK, HSE06, PBE0, DD-RSH-CAM and G₀W₀, and finer meshes raised r²SCAN's ε∞ by 0.4%. G₀W₀'s gap there, at Γ, was 21% wider from HSE06 than from r²SCAN. Before any ageing, eight cells of InGaZnO₄ that were three times as large had mean gaps at Γ 11 ± 4% narrower in r²SCAN and 7 ± 2% in HSE06 than eight of this size (with standard errors). So the gap isn't converged in size, probably since a larger cell holds a deeper tail state. In r²SCAN those cells were 1.3 ± 0.8% denser, and their mean bonds 0.1 to 0.2% longer. For ten cells drawn at random across the films, r²SCAN in VASP (at 600 eV, with its own PAW datasets) gave gaps at Γ 1.2 to 2.7% narrower than our DFT code's, and pressures of 0.8 to 1.1 GPa, which our DFT code's stiffnesses turn into 0.8 to 1.2% more volume. With harder datasets, at 750 eV and Γ alone, one of them had −0.6 GPa.", "lab_check": "Against measured films, r²SCAN's densities of InGaZnO₄, In₂O₃ and Ga₂O₃ were 2.3% off and the peaks of six bond lengths 0.9% (root mean squares), within our bars of 5 and 2%. Ten measured gaps, of eight compositions from In:Ga:Zn 1:0:1 to Ga₂O₃, were compared with the nearest of ours. On average HSE06's were 21% too narrow, which misses our bar of 15%, r²SCAN's 56%, TASK's 25% and those of G₀W₀ on r²SCAN 6%, while HISS's were 8% too wide, DD-PBE0's 9% and DD-RSH-CAM's 34%. A measured gap is an extrapolated onset, which leaves out the tail states that set these. HSE06's changes with composition were off by 18% of the measured changes (0.14 eV), within our bar of 50%. With no bar set, for InGaZnO₄ and Ga₂O₃ the root of DD-PBE0's ε∞ was 3 to 5% under the refractive index at 620 to 980 nm, and that ε∞ with the ions' part was 1 and 10% over the static permittivity. The masses and edges weren't checked.", "cell": 8, "structure_in_r²SCAN": {"cube's_side_Å": 12.9558, "positions_Å": ["In 1.937 0.934 12.097", "In 6.244 2.677 8.003", "In 0.435 5.793 1.433", "In 0.702 3.088 9.958", "In 2.975 10.476 10.684", "In 8.162 4.734 5.663", "In 8.025 6.694 11.765", "In 1.132 0.563 5.388", "In 3.559 3.982 9.260", "In 0.010 10.724 8.395", "In 2.999 0.541 8.096", "In 5.526 12.919 5.268", "In 12.855 8.387 12.536", "In 7.738 12.761 7.745", "In 5.219 0.697 10.459", "In 4.739 10.663 7.944", "In 8.428 3.342 10.791", "In 9.899 12.698 9.941", "In 12.330 7.465 3.817", "In 9.779 9.851 7.553", "In 11.783 10.206 1.981", "In 1.555 7.901 7.923", "In 9.344 7.675 5.270", "In 4.214 7.608 9.629", "Ga 5.221 6.000 0.947", "Ga 3.201 10.817 3.847", "Ga 6.087 10.286 2.813", "Ga 8.355 11.233 4.959", "Ga 0.968 6.055 10.731", "Ga 6.635 8.429 7.513", "Ga 1.305 2.557 2.149", "Ga 6.610 0.771 2.172", "Ga 10.804 12.805 6.400", "Ga 8.064 1.847 5.008", "Ga 3.153 2.768 4.944", "Ga 10.141 5.116 0.400", "Ga 5.749 3.777 3.237", "Ga 9.075 0.889 12.629", "Ga 7.307 11.561 12.601", "Ga 0.044 0.595 8.849", "Ga 1.006 4.533 6.808", "Ga 6.265 5.413 8.874", "Ga 10.952 7.948 9.884", "Ga 1.941 10.790 0.840", "Ga 10.872 4.926 9.948", "Ga 10.899 2.857 1.844", "Ga 4.028 8.174 5.638", "Ga 11.583 6.110 6.872", "Zn 5.848 9.018 12.703", "Zn 2.957 7.794 12.705", "Zn 4.446 2.160 0.674", "Zn 3.729 8.383 2.637", "Zn 9.062 11.477 2.039", "Zn 9.914 7.830 1.835", "Zn 11.786 1.693 11.982", "Zn 5.606 4.429 11.505", "Zn 6.174 6.876 3.756", "Zn 4.596 11.917 0.357", "Zn 10.292 2.496 7.900", "Zn 12.652 11.361 11.401", "Zn 4.034 5.512 6.385", "Zn 2.588 4.331 12.723", "Zn 3.344 0.650 2.957", "Zn 12.334 9.674 5.698", "Zn 11.188 3.045 5.178", "Zn 8.829 6.153 8.195", "Zn 7.883 9.742 10.064", "Zn 7.555 3.457 0.746", "Zn 10.815 0.545 3.700", "Zn 2.774 5.536 3.850", "Zn 12.317 0.114 1.256", "Zn 9.678 9.669 12.347", "O 12.927 0.034 12.324", "O 7.694 2.023 12.271", "O 9.393 8.418 10.772", "O 3.011 9.082 4.408", "O 12.229 7.770 1.496", "O 1.777 4.207 1.498", "O 9.379 9.795 5.493", "O 3.244 10.300 2.025", "O 12.134 2.162 8.630", "O 6.888 1.384 6.469", "O 6.998 0.930 9.267", "O 5.666 8.535 2.932", "O 10.569 1.395 0.624", "O 9.048 12.092 11.846", "O 2.820 11.826 12.469", "O 8.463 8.139 7.451", "O 4.848 4.354 7.644", "O 11.910 12.235 9.628", "O 2.416 4.497 5.615", "O 2.105 7.127 9.775", "O 4.273 12.312 6.835", "O 5.837 12.236 11.803", "O 7.236 0.610 3.876", "O 0.521 2.579 11.973", "O 11.428 11.139 6.806", "O 8.804 11.170 8.914", "O 1.598 1.047 9.801", "O 12.373 7.374 10.860", "O 11.626 10.080 12.447", "O 12.422 9.530 3.826", "O 3.997 3.974 3.684", "O 9.982 4.785 11.536", "O 7.425 4.584 7.577", "O 1.745 3.756 8.275", "O 7.147 3.430 4.420", "O 4.388 6.580 4.688", "O 6.006 10.595 0.953", "O 2.235 12.324 4.065", "O 9.453 6.807 0.333", "O 7.724 6.250 9.782", "O 5.648 7.034 8.134", "O 9.810 0.539 7.851", "O 11.547 7.740 5.865", "O 0.402 6.218 7.402", "O 1.028 6.305 3.380", "O 1.326 6.498 12.561", "O 7.058 11.569 6.226", "O 4.522 4.404 0.145", "O 3.962 12.061 9.551", "O 5.373 9.205 6.368", "O 7.601 9.811 11.981", "O 7.892 12.807 1.089", "O 2.494 1.729 6.418", "O 10.860 12.114 2.422", "O 5.003 11.333 3.916", "O 6.161 5.412 2.414", "O 4.466 1.499 4.356", "O 9.787 5.827 6.407", "O 6.483 3.627 9.898", "O 3.335 9.371 8.826", "O 10.071 1.539 10.970", "O 9.355 2.812 6.035", "O 1.688 2.141 3.918", "O 7.794 10.769 3.306", "O 12.637 4.848 10.173", "O 4.200 8.805 11.489", "O 2.536 1.480 1.255", "O 6.212 7.151 12.811", "O 9.306 3.810 1.371", "O 3.670 6.974 1.340", "O 10.285 7.091 3.498", "O 9.761 9.715 1.389", "O 10.740 6.422 8.790", "O 4.755 5.605 10.148", "O 7.552 6.641 5.019", "O 9.678 3.812 9.108", "O 11.990 0.888 5.413", "O 4.360 1.982 8.924", "O 12.193 4.309 6.179", "O 4.904 0.314 1.680", "O 11.350 9.307 8.764", "O 3.180 7.192 6.942", "O 2.242 4.457 10.863", "O 3.936 1.716 11.810", "O 7.373 4.719 12.248", "O 1.725 9.304 12.735", "O 0.845 9.531 6.950", "O 9.447 12.775 5.124", "O 11.709 4.593 1.234", "O 0.453 11.418 1.609", "O 0.937 12.607 7.500", "O 0.968 10.509 10.222", "O 12.576 1.898 2.050", "O 10.357 2.400 3.576", "O 6.162 2.591 1.806", "O 6.373 9.686 8.888"], "greatest_shear_stress_from_being_held_cubic_GPa": 0.8}, "network_in_r²SCAN": {"percent_of_atoms_by_their_number_of_bonds": {"In": {"5": 62, "6": 38}, "Ga": {"4": 71, "5": 25, "6": 4}, "Zn": {"3": 4, "4": 79, "5": 17}, "O": {"3": 55, "4": 44, "5": 1}}, "bonds'_quartiles_Å": {"In–O": [2.091, 2.15, 2.238], "Ga–O": [1.838, 1.874, 1.915], "Zn–O": [1.934, 1.997, 2.056]}, "percent_of_linked_polyhedra_that_share": {"a corner": 78, "an edge": 21, "a face": 0}, "radius_of_a_cell's_widest_void_to_the_nuclei_Å": 2.5, "Bragg_strength": 0.14, "percent_of_crystal-like_atoms": 0, "mean_Bader_charges_e": {"In": 1.93, "Ga": 1.94, "Zn": 1.31, "O": -1.3}}, "edge_states_in_HSE06": {"highest_filled": {"atoms_that_it_is_spread_over": 6, "percent_on": {"In": 2, "Ga": 1, "Zn": 10, "O": 88}}, "lowest_empty": {"atoms_that_it_is_spread_over": 145, "percent_on": {"In": 23, "Ga": 12, "Zn": 15, "O": 51}}}, "warnings_on_these_values": ["permittivities: soft_polar_mode"], "values": {"gap, in eV": {"r²SCAN": 1.33, "TASK": 2.29, "HSE06": 2.42, "HISS": 3.34, "DD-PBE0": 3.39, "DD-RSH-CAM": 4.16, "G₀W₀ on r²SCAN": 2.81}, "valence edge against a reference at the O atoms, in eV": {"r²SCAN": -10.16, "TASK": -10.66, "HSE06": -10.96, "HISS": -12.0, "DD-PBE0": -11.58, "DD-RSH-CAM": -12.38}, "conduction edge against a reference at the O atoms, in eV": {"r²SCAN": -8.83, "TASK": -8.37, "HSE06": -8.54, "HISS": -8.66, "DD-PBE0": -8.19, "DD-RSH-CAM": -8.22}, "electron's effective mass, in m₀": {"r²SCAN": 0.241, "TASK": 0.304, "HSE06": 0.268}, "optical permittivity ε∞": {"r²SCAN": 4.0, "DD-PBE0": 3.59}, "ions' part of the static permittivity": {"r²SCAN": 8.8}, "density, in g/cm³": {"r²SCAN": 5.75}, "mean In–O bond, in Å": {"r²SCAN": 2.172}, "mean Ga–O bond, in Å": {"r²SCAN": 1.889}, "mean Zn–O bond, in Å": {"r²SCAN": 2.012}, "mean number of bonds of In": {"r²SCAN": 5.38}, "mean number of bonds of Ga": {"r²SCAN": 4.33}, "mean number of bonds of Zn": {"r²SCAN": 4.12}, "mean number of bonds of O": {"r²SCAN": 3.46}}, "ageing_in_r²SCAN": {"trials": 390, "of_which_lowered_the_cell": 7, "lower_forms_taken": 3, "each_cell's_fall_in_energy_eV": [1.06], "like_trials_afterwards_at_random_sites": 24, "falls_of_over_0.04_eV_in_those": []}, "note_on_the_runs": "A run of the ageing, or of its test, holds dozens to hundreds of relaxations, of which only the longest gives the steps and atoms below. A figure in a warning there is one run's.", "run_times": ["anneals by molecular dynamics, and relaxations with a learned potential, and not DFT, 2 runs (168 atoms): 137 to 301 s each on one shared H100.", "r²SCAN relaxation of the atoms and the volume, in our DFT code, 2 runs (168 atoms): 11 to 16 s each on one H200.", "r²SCAN relaxations that age the cell, in our DFT code, 2 runs (167 atoms): 252 to 1,213 s each on one H200.", "permittivities by perturbation theory, in r²SCAN and then DD-PBE0, in our DFT code (168 atoms): 169 s on one H200.", "single points in r²SCAN, TASK, HSE06, HISS, DD-PBE0, DD-RSH-CAM, with the search for lower states, in our DFT code (168 atoms): 185 s on one H200.", "G₀W₀ on r²SCAN, in our DFT code (168 atoms): 35 s on one H200.", "effective masses by perturbation theory, in r²SCAN, TASK and HSE06, in our DFT code (168 atoms): 24 s on one H200.", "r²SCAN relaxations that test the cell's ageing, in our DFT code (167 atoms): 104 s on one H200."]}